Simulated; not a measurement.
{"formula": "YAgSi", "space_group": "P-62m", "property": "pair of antisites", "of": {"defect": "Ag and Si on each other's sites", "charge": 0}, "method": {"name": "r²SCAN supercell, relaxed in a fixed cell", "program": "dft", "known_error": "It wasn't checked against measurement; in our tests larger cells changed it by up to 0.52 eV, and may change it by more where the two atoms aren't neighbours or leave their sites."}, "notes": ["Two nearby atoms of unlike elements, from among Ag, Si and Y, were exchanged in a supercell of 54 atoms that repeats every 10.9 Å, and all atoms were relaxed in the fixed cell.", "An element's sites are numbered in the order in which the structure lists them."], "structure": {"cell": {"a": 7.041, "c": 4.191}, "sites": [["Y", "3f", 0.4173, 0, 0], ["Ag", "3g", 0.7503, 0, 0.5], ["Si", "1a", 0, 0, 0], ["Si", "2d", "1/3", "2/3", 0.5]], "relaxed_in": "r²SCAN", "starting_structure": "a calculated one from the Materials Project"}, "values": {"energy_to_exchange_two_nearby_atoms_eV": 1.58}, "ground_state": {"method": "r²SCAN", "program": "dft", "energy_above_hull_meV_per_atom": 0, "magnetic_order": "none"}, "notes_on_the_results": {"notes": ["The cheapest pair that stays exchanged is Ag–Si1 (2.74 Å), whose exchange takes 1.58 eV.", "The mean distance to the atoms that were nearest to each site goes from 2.71 to 2.61 Å with Si on Ag's site (3 Si and 1 Ag) and from 2.80 to 2.84 Å with Ag on Si1's site (3 Y, 1 Si and 5 Ag, which end at 2.58 to 3.00 Å).", "A learned potential (PET-OMat) gave DFT its first guesses, and found no other low minimum by pushing the atoms around this pair, leaving aside any in which it goes back. Also relaxed: Ag–Si2 (2.69 Å), 0.70 eV higher; Si2–Y (2.98 Å), 4.71 eV higher; Si1–Y (4.10 Å), 6.13 eV higher. Part of that comparison is only on the relaxation's coarser k-points. Si1–Y (2.94 Å) doesn't count, since on relaxing one of the two atoms goes back to its own site. Further pairs were relaxed only with that potential, which puts Ag–Y (3.14 Å), Ag–Y (3.31 Å), Si2–Y (6.14 Å) and Si2–Y (5.44 Å) higher, though it can misrank them."]}, "run_times": {"this_property": ["The learned potential PET-OMat, relaxations of a supercell with an antisite pair, 2 runs (54 atoms): 45 s (6 defect positions) and 63 s (3 defect positions) on 16 vCPUs (AMD EPYC).", "r²SCAN relaxation in a fixed cell, 7 runs (54 atoms, 3×3×3 k-mesh): from 40 s (4 steps) to 2.9 min (11 steps) on 16 vCPUs (AMD EPYC), summing to 10 min.", "r²SCAN single point, 13 runs: from 48 s (9 atoms, 1,050 k-points) to 6.1 min (54 atoms, 3×3×3 k-mesh, spin-polarised) on 16 vCPUs (AMD EPYC), summing to 34 min.", "r²SCAN single point (9 atoms, 162 k-points): 11 s on 4 vCPUs (AMD EPYC).", "Together these used 12 vCPU-hours.", "Its runs, timed or not, include those on the perfect crystal."]}}